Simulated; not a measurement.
{"formula": "Rh3Ir", "space_group": "I4/mmm", "property": "Bader charges", "method": {"name": "r²SCAN, with Bader's analysis of the density", "program": "our DFT code", "known_error": "In our tests on over 100 crystals, our DFT code's and VASP's mean charges of an element differed by 0.01 e in the median, and by about 0.3 e at most, in perchlorates, where our DFT code's match a calculation with all the electrons."}, "notes": ["A Bader charge is not an oxidation state: in a salt it's usually smaller, and in an alloy it also counts how the atoms share the space.", "Our own script averages the atoms' charges, and gives any maximum of the density on a bond between two like atoms of a non-metal or metalloid to those atoms.", "Electrons between the atoms, as in an electride, count as an atom's unless the density has a maximum there.", "The values leave out spin–orbit coupling."], "structure": {"cell": {"a": 3.809, "c": 7.622}, "sites": [["Rh", "2a", 0, 0, 0], ["Rh", "4d", 0, 0.5, 0.25], ["Ir", "2b", 0, 0, 0.5]], "relaxed_in": "r²SCAN", "starting_structure": "a calculated one from the Materials Project"}, "values": {"mean_charges_e": {"Rh": 0.05, "Ir": -0.16}, "mean_basin_volumes_Å3": {"Rh": 13.3, "Ir": 15.3}}, "ground_state": {"method": "r²SCAN", "program": "our DFT code", "energy_above_hull_meV_per_atom": 3, "magnetic_order": "none"}, "run_times": {"this_property": ["Our DFT code, r²SCAN single point with Bader charges (4 atoms, 3,888 k-points): 19 s on 4 vCPUs (AMD EPYC)."]}}